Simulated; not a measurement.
{"formula": "Fr2CoCl6", "space_group": "Fm-3m", "property": "orbital make-up of the electronic states", "method": {"name": "r²SCAN+U+rVV10 (U = 2.3 eV on Co), with Löwdin's projections of the states", "program": "our DFT code", "known_error": "In our tests on eleven compounds of Cr to Ni, VASP's U, which acts on other orbitals than our DFT code's, gave the d states 1 to 9 points more of the valence edge, in one made the lowest empty state another band's, and moved the d states' centre up by up to 0.4 eV and the anion's p down by up to 0.6 in the five where those were compared, while another choice of orbitals often changes a share by 10 to 60% of itself."}, "notes": ["Our DFT code projects the states on free atoms' orbitals, made orthogonal by Löwdin's method, and our own script averages over energy, so counts and shares are approximate.", "A shell's centre is the mean energy of the middle 80% of its filled states, over all its element's atoms, and its marks are the means around their 10% and 90% points. Its count includes its share of the bonds, so a formally empty shell has one too.", "Energies are from the valence-band top, and states are counted down to −12 eV, or −17 for Cl 3p. A shell may have gaps between its marks, so its centre is a mean and needn't be a level. Weight in a distant band can pull a mark far out, and the centre too.", "The U lowers the filled states of the shell that it acts on and raises the empty ones, so these figures depend on its size.", "The shares of the highest filled and the lowest empty state are means over any states that are degenerate with them. Those within 0.3 eV can differ, since a flatter band nearby can outweigh that state.", "The rest of the states lies in shells that aren't named, such as most elements' outer s, or in no orbital, as between the atoms. Most metals' empty p shells aren't projected on, so their neighbours' counts and shares take in part of that weight.", "The values leave out spin–orbit coupling.", "The remaining notes are on the crystal's structure and ground state.", "Nearly all the compounds of Fr from which the hull is built are copies of like elements' compounds, so a missing competing phase is likelier than usual.", "In our tests on five chlorides and bromides, the gap in r²SCAN with a U was up to 1.5 eV too narrow.", "r²SCAN+U+rVV10 can choose the wrong magnetic order, or give one to a crystal that really has none."], "caution": "The crystal's structure or ground state is in some doubt; see the notes after the results.", "values": {"filled_shells": {"Co 3d": {"electrons_per_atom": 7.2, "centre_eV": -3.46, "lower_mark_eV": -5.0, "upper_mark_eV": -1.0}, "Cl 3p": {"electrons_per_atom": 5.5, "centre_eV": -1.37, "lower_mark_eV": -3.7, "upper_mark_eV": -0.2}}, "shares_within_0.3_eV_of_the_valence_band_top_percent": {"Cl 3p": 98, "the rest": 2}, "shares_within_0.3_eV_of_the_conduction_band_bottom_percent": {"Cl 3p": 69, "Co 3d": 29, "the rest": 2}, "shares_of_the_highest_filled_state_percent": {"Cl 3p": 100}, "shares_of_the_lowest_empty_state_percent": {"Cl 3p": 67, "Co 3d": 31, "the rest": 2}}, "structure": {"cell": {"a": 10.242}, "sites": [["Fr", "8c", 0.25, 0.25, 0.25], ["Co", "4a", 0, 0, 0], ["Cl", "24e", 0.2213, 0, 0]], "relaxed_in": "r²SCAN+U+rVV10 (U = 2.3 eV on Co)", "starting_structure": "a guess, made by putting other elements into another crystal's structure, with its cell estimated from like compounds, by learned potentials and a fit to DFT's volumes"}, "ground_state": {"method": "r²SCAN+U+rVV10", "program": "our DFT code", "energy_above_hull_meV_per_atom": 71, "magnetic_order": "antiferromagnetic", "kind_of_order_is_decided_in_this_method": false}, "notes_on_the_results": {"notes": ["The remaining notes are on the crystal's structure and ground state.", "The magnetic order is undecided, since the lowest states are too close to rank with confidence.", "The gap depends on the order: in r²SCAN+U+rVV10 and on the same k-points, another state, with a net moment of 1.0 μB per formula unit, has a gap that is 0.20 eV narrower.", "The electrons with a U may settle in several states, and this is the lowest that a search found in this cell."]}, "run_times": {"this_property": ["Our DFT code, r²SCAN+U+rVV10 single point with density of states (18 atoms, 5×5×5 k-mesh, 9×9×9 k-mesh for the density of states, spin-polarised): 69 s on 16 vCPUs (Intel Xeon)."]}}